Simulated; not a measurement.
{"series": "Ions by the loss of NMe2 from MCl2(NMe2), in the gas", "what_changes": "the central atom, M", "about": "These values are gathered from the members' own records, and the series may have further members that aren't given here. A pair of members is compared in the methods that have both. The methods disagree on it if two put it in opposite orders, each by more than any stated margin, and it's otherwise too close to tell if one is within that margin. Signs are counted likewise. A percentage is null where the mean size is within the margin. Agreement between methods doesn't show that they're right.", "quantities": [{"quantity": "the threshold at 0 K of dissociative attachment, with the electron on what is lost, in eV", "methods_and_checks": ["A threshold is the least energy that an electron has to bring for the parts at rest, with no barrier or resonance calculated, and a negative one means that the step gives out energy. Single points in PySCF, in a triple-zeta basis with diffuse functions (quadruple zeta for CCSD(T)), on ωB97X-D3(BJ) structures, with a shared spin–orbit shift and, unless the value is vertical, zero-point energy. A member may never have been made. Each ion has the lowest form that any start reached. Other isomers weren't searched for, and may lie lower. Thresholds of attachment aren't checked against measurements."], "members": [{"member": "e⁻ + ScCl2(NMe2) → ScCl2 + NMe2⁻", "note": "ωB97M-V is 0.45 eV from CCSD(T) for this value, so the main value is unsure.", "ωB97M-V": 3.35, "PBE0-D3(BJ)": 3.48, "r²SCAN-D4": 3.42, "B2GP-PLYP-D3(BJ)": 3.66, "CCSD(T)": 3.81}, {"member": "e⁻ + YCl2(NMe2) → YCl2 + NMe2⁻", "ωB97M-V": 3.34, "PBE0-D3(BJ)": 3.27, "r²SCAN-D4": 3.21, "B2GP-PLYP-D3(BJ)": 3.33, "CCSD(T)": 3.37}, {"member": "e⁻ + LaCl2(NMe2) → LaCl2 + NMe2⁻", "ωB97M-V": 3.31, "PBE0-D3(BJ)": 3.2, "r²SCAN-D4": 3.08, "B2GP-PLYP-D3(BJ)": 3.26, "CCSD(T)": 3.3}, {"member": "e⁻ + TiCl2(NMe2) → TiCl2 + NMe2⁻", "ωB97M-V": 2.88, "PBE0-D3(BJ)": 2.99, "r²SCAN-D4": 3.1, "B2GP-PLYP-D3(BJ)": 3.07, "CCSD(T)": 3.2}, {"member": "e⁻ + ZrCl2(NMe2) → ZrCl2 + NMe2⁻", "ωB97M-V": 3.63, "PBE0-D3(BJ)": 3.62, "r²SCAN-D4": 3.56, "B2GP-PLYP-D3(BJ)": 3.77, "CCSD(T)": 3.76}, {"member": "e⁻ + HfCl2(NMe2) → HfCl2 + NMe2⁻", "note": "In the reference determinant of CCSD(T), HfCl2 is a mixture of spins (⟨S²⟩ is 0.51, against 0.00 for a pure singlet), which makes CCSD(T) and B2GP-PLYP-D3(BJ) less sure.", "ωB97M-V": 3.47, "PBE0-D3(BJ)": 3.7, "r²SCAN-D4": 3.75, "B2GP-PLYP-D3(BJ)": 3.75, "CCSD(T)": 3.59}, {"member": "e⁻ + TaCl2(NMe2) → TaCl2 + NMe2⁻", "note": "The methods disagree on the spin of TaCl2(NMe2): the triplet is lower in PBE0-D3(BJ), by up to 0.02 eV. The relaxed TaCl2(NMe2) is taken as the singlet in every method. The methods disagree on the spin of TaCl2: the doublet is lower in ωB97M-V, by up to 0.03 eV. The relaxed TaCl2 is taken as the quartet in every method. Its own record has more doubts.", "ωB97M-V": 3.64, "PBE0-D3(BJ)": 3.48, "r²SCAN-D4": 3.51, "B2GP-PLYP-D3(BJ)": 3.71, "CCSD(T)": 3.58}, {"member": "e⁻ + MoCl2(NMe2) → MoCl2 + NMe2⁻", "ωB97M-V": 2.85, "PBE0-D3(BJ)": 2.93, "r²SCAN-D4": 2.88, "B2GP-PLYP-D3(BJ)": 3.09, "CCSD(T)": 3.0}, {"member": "e⁻ + BCl2(NMe2) → BCl2 + NMe2⁻", "ωB97M-V": 4.96, "PBE0-D3(BJ)": 4.79, "r²SCAN-D4": 4.55, "B2GP-PLYP-D3(BJ)": 4.88, "CCSD(T)": 4.89}, {"member": "e⁻ + AlCl2(NMe2) → AlCl2 + NMe2⁻", "ωB97M-V": 3.58, "PBE0-D3(BJ)": 3.38, "r²SCAN-D4": 3.28, "B2GP-PLYP-D3(BJ)": 3.55, "CCSD(T)": 3.57}, {"member": "e⁻ + GaCl2(NMe2) → GaCl2 + NMe2⁻", "ωB97M-V": 2.66, "PBE0-D3(BJ)": 2.6, "r²SCAN-D4": 2.5, "B2GP-PLYP-D3(BJ)": 2.78, "CCSD(T)": 2.82}, {"member": "e⁻ + InCl2(NMe2) → InCl2 + NMe2⁻", "ωB97M-V": 1.9, "PBE0-D3(BJ)": 1.8, "r²SCAN-D4": 1.68, "B2GP-PLYP-D3(BJ)": 1.94, "CCSD(T)": 1.97}, {"member": "e⁻ + SiCl2(NMe2) → SiCl2 + NMe2⁻", "ωB97M-V": 1.64, "PBE0-D3(BJ)": 1.92, "r²SCAN-D4": 1.93, "B2GP-PLYP-D3(BJ)": 1.87, "CCSD(T)": 1.77}, {"member": "e⁻ + GeCl2(NMe2) → GeCl2 + NMe2⁻", "ωB97M-V": 0.68, "PBE0-D3(BJ)": 0.85, "r²SCAN-D4": 0.86, "B2GP-PLYP-D3(BJ)": 0.85, "CCSD(T)": 0.78}, {"member": "e⁻ + SnCl2(NMe2) → SnCl2 + NMe2⁻", "ωB97M-V": 0.56, "PBE0-D3(BJ)": 0.65, "r²SCAN-D4": 0.69, "B2GP-PLYP-D3(BJ)": 0.59, "CCSD(T)": 0.54}, {"member": "e⁻ + SbCl2(NMe2) → SbCl2 + NMe2⁻", "ωB97M-V": 1.9, "PBE0-D3(BJ)": 1.89, "r²SCAN-D4": 1.77, "B2GP-PLYP-D3(BJ)": 1.98, "CCSD(T)": 1.97}], "agreement": {"margin": 0.05, "all methods": {"on_each_member's_sign": {"agree": 16, "disagree": 0}, "on_each_pair's_order": {"agree": 102, "disagree": 8, "too_close_to_tell": 10}}, "PBE0-D3(BJ) against ωB97M-V": {"on_each_member's_sign": {"agree": 16, "disagree": 0}, "on_each_pair's_order": {"agree": 106, "disagree": 5, "too_close_to_tell": 9}, "mean_difference": 0.0125, "mean_absolute_difference_as_percent_of_the_mean_size": 4.5, "mean_absolute_difference_in_changes_between_members_as_percent_of_their_mean_size": 13.2}, "r²SCAN-D4 against ωB97M-V": {"on_each_member's_sign": {"agree": 16, "disagree": 0}, "on_each_pair's_order": {"agree": 106, "disagree": 6, "too_close_to_tell": 8}, "mean_difference": -0.0363, "mean_absolute_difference_as_percent_of_the_mean_size": 6.7, "mean_absolute_difference_in_changes_between_members_as_percent_of_their_mean_size": 19.1}, "B2GP-PLYP-D3(BJ) against ωB97M-V": {"on_each_member's_sign": {"agree": 16, "disagree": 0}, "on_each_pair's_order": {"agree": 108, "disagree": 2, "too_close_to_tell": 10}, "mean_difference": 0.108, "mean_absolute_difference_as_percent_of_the_mean_size": 4.7, "mean_absolute_difference_in_changes_between_members_as_percent_of_their_mean_size": 11.0}, "CCSD(T) against ωB97M-V": {"on_each_member's_sign": {"agree": 16, "disagree": 0}, "on_each_pair's_order": {"agree": 106, "disagree": 3, "too_close_to_tell": 11}, "mean_difference": 0.0981, "mean_absolute_difference_as_percent_of_the_mean_size": 4.3, "mean_absolute_difference_in_changes_between_members_as_percent_of_their_mean_size": 11.4}}}, {"quantity": "the threshold at 0 K of dissociative ionisation, in eV", "methods_and_checks": ["A threshold is the least energy that an electron has to bring for the parts at rest, with no barrier or resonance calculated, and a negative one means that the step gives out energy. Single points in PySCF, in a triple-zeta basis with diffuse functions (quadruple zeta for CCSD(T)), on ωB97X-D3(BJ) structures, with a shared spin–orbit shift and, unless the value is vertical, zero-point energy. A member may never have been made. Each ion has the lowest form that any start reached. Other isomers weren't searched for, and may lie lower. The check that follows covers only the members that are marked as within it. On 16 measured thresholds of dissociative ionisation (of halomethanes, three hydrides and three carbonyls), ωB97M-V is off by a mean of 0.25 eV (2.1%), which passes the limit of 3% that was set beforehand, as do its trends."], "members": [{"member": "e⁻ + ScCl2(NMe2) → ScCl2⁺ + NMe2 + 2 e⁻", "ωB97M-V": 10.99, "PBE0-D3(BJ)": 10.89, "r²SCAN-D4": 10.76, "B2GP-PLYP-D3(BJ)": 11.13, "CCSD(T)": 11.24}, {"member": "e⁻ + YCl2(NMe2) → YCl2⁺ + NMe2 + 2 e⁻", "ωB97M-V": 10.37, "PBE0-D3(BJ)": 10.24, "r²SCAN-D4": 10.13, "B2GP-PLYP-D3(BJ)": 10.42, "CCSD(T)": 10.52}, {"member": "e⁻ + LaCl2(NMe2) → LaCl2⁺ + NMe2 + 2 e⁻", "ωB97M-V": 9.63, "PBE0-D3(BJ)": 9.53, "r²SCAN-D4": 9.41, "B2GP-PLYP-D3(BJ)": 9.68, "CCSD(T)": 9.75}, {"member": "e⁻ + ZrCl2(NMe2) → ZrCl2⁺ + NMe2 + 2 e⁻", "ωB97M-V": 11.29, "PBE0-D3(BJ)": 11.24, "r²SCAN-D4": 11.16, "B2GP-PLYP-D3(BJ)": 11.47, "CCSD(T)": 11.52}, {"member": "e⁻ + HfCl2(NMe2) → HfCl2⁺ + NMe2 + 2 e⁻", "ωB97M-V": 11.6, "PBE0-D3(BJ)": 11.51, "r²SCAN-D4": 11.5, "B2GP-PLYP-D3(BJ)": 11.68, "CCSD(T)": 11.72}, {"member": "e⁻ + TaCl2(NMe2) → TaCl2⁺ + NMe2 + 2 e⁻", "note": "The methods disagree on the spin of TaCl2(NMe2): the triplet is lower in PBE0-D3(BJ), by up to 0.02 eV. The relaxed TaCl2(NMe2) is taken as the singlet in every method. In ωB97M-V, TaCl2(NMe2) is a mixture of spins (⟨S²⟩ is 0.37, against 0.00 for a pure singlet), and no energy is corrected for that.", "ωB97M-V": 11.82, "PBE0-D3(BJ)": 11.64, "r²SCAN-D4": 11.61, "B2GP-PLYP-D3(BJ)": 11.88, "CCSD(T)": 11.92}, {"member": "e⁻ + MoCl2(NMe2) → MoCl2⁺ + NMe2 + 2 e⁻", "ωB97M-V": 12.01, "PBE0-D3(BJ)": 11.96, "r²SCAN-D4": 11.81, "B2GP-PLYP-D3(BJ)": 12.11, "CCSD(T)": 12.14}, {"member": "e⁻ + BCl2(NMe2) → BCl2⁺ + NMe2 + 2 e⁻", "ωB97M-V": 12.63, "PBE0-D3(BJ)": 12.63, "r²SCAN-D4": 12.44, "B2GP-PLYP-D3(BJ)": 12.65, "CCSD(T)": 12.74}, {"member": "e⁻ + AlCl2(NMe2) → AlCl2⁺ + NMe2 + 2 e⁻", "ωB97M-V": 11.78, "PBE0-D3(BJ)": 11.71, "r²SCAN-D4": 11.64, "B2GP-PLYP-D3(BJ)": 11.83, "CCSD(T)": 11.9}, {"member": "e⁻ + GaCl2(NMe2) → GaCl2⁺ + NMe2 + 2 e⁻", "ωB97M-V": 11.26, "PBE0-D3(BJ)": 11.18, "r²SCAN-D4": 11.17, "B2GP-PLYP-D3(BJ)": 11.35, "CCSD(T)": 11.45}, {"member": "e⁻ + InCl2(NMe2) → InCl2⁺ + NMe2 + 2 e⁻", "ωB97M-V": 10.46, "PBE0-D3(BJ)": 10.34, "r²SCAN-D4": 10.31, "B2GP-PLYP-D3(BJ)": 10.54, "CCSD(T)": 10.6}, {"member": "e⁻ + SiCl2(NMe2) → SiCl2⁺ + NMe2 + 2 e⁻", "ωB97M-V": 11.74, "PBE0-D3(BJ)": 11.78, "r²SCAN-D4": 11.66, "B2GP-PLYP-D3(BJ)": 11.84, "CCSD(T)": 11.91}, {"member": "e⁻ + GeCl2(NMe2) → GeCl2⁺ + NMe2 + 2 e⁻", "ωB97M-V": 11.28, "PBE0-D3(BJ)": 11.28, "r²SCAN-D4": 11.25, "B2GP-PLYP-D3(BJ)": 11.4, "CCSD(T)": 11.45}, {"member": "e⁻ + SnCl2(NMe2) → SnCl2⁺ + NMe2 + 2 e⁻", "ωB97M-V": 10.97, "PBE0-D3(BJ)": 10.9, "r²SCAN-D4": 10.91, "B2GP-PLYP-D3(BJ)": 11.03, "CCSD(T)": 11.06}, {"member": "e⁻ + SbCl2(NMe2) → SbCl2⁺ + NMe2 + 2 e⁻", "ωB97M-V": 10.7, "PBE0-D3(BJ)": 10.62, "r²SCAN-D4": 10.51, "B2GP-PLYP-D3(BJ)": 10.72, "CCSD(T)": 10.76}], "agreement": {"margin": 0.05, "all methods": {"on_each_member's_sign": {"agree": 15, "disagree": 0}, "on_each_pair's_order": {"agree": 98, "disagree": 3, "too_close_to_tell": 4}}, "PBE0-D3(BJ) against ωB97M-V": {"on_each_member's_sign": {"agree": 15, "disagree": 0}, "on_each_pair's_order": {"agree": 98, "disagree": 1, "too_close_to_tell": 6}, "mean_difference": -0.072, "mean_absolute_difference_as_percent_of_the_mean_size": 0.7, "mean_absolute_difference_in_changes_between_members_as_percent_of_their_mean_size": 7.3}, "r²SCAN-D4 against ωB97M-V": {"on_each_member's_sign": {"agree": 15, "disagree": 0}, "on_each_pair's_order": {"agree": 98, "disagree": 0, "too_close_to_tell": 7}, "mean_difference": -0.151, "mean_absolute_difference_as_percent_of_the_mean_size": 1.3, "mean_absolute_difference_in_changes_between_members_as_percent_of_their_mean_size": 9.1}, "B2GP-PLYP-D3(BJ) against ωB97M-V": {"on_each_member's_sign": {"agree": 15, "disagree": 0}, "on_each_pair's_order": {"agree": 98, "disagree": 0, "too_close_to_tell": 7}, "mean_difference": 0.08, "mean_absolute_difference_as_percent_of_the_mean_size": 0.7, "mean_absolute_difference_in_changes_between_members_as_percent_of_their_mean_size": 5.8}, "CCSD(T) against ωB97M-V": {"on_each_member's_sign": {"agree": 15, "disagree": 0}, "on_each_pair's_order": {"agree": 98, "disagree": 0, "too_close_to_tell": 7}, "mean_difference": 0.143, "mean_absolute_difference_as_percent_of_the_mean_size": 1.3, "mean_absolute_difference_in_changes_between_members_as_percent_of_their_mean_size": 6.8}}}, {"quantity": "the threshold at 0 K of dissociative attachment, with the electron on what remains, in eV", "methods_and_checks": ["A threshold is the least energy that an electron has to bring for the parts at rest, with no barrier or resonance calculated, and a negative one means that the step gives out energy. Single points in PySCF, in a triple-zeta basis with diffuse functions (quadruple zeta for CCSD(T)), on ωB97X-D3(BJ) structures, with a shared spin–orbit shift and, unless the value is vertical, zero-point energy. A member may never have been made. Each ion has the lowest form that any start reached. Other isomers weren't searched for, and may lie lower. Thresholds of attachment aren't checked against measurements."], "members": [{"member": "e⁻ + ScCl2(NMe2) → ScCl2⁻ + NMe2", "note": "In the reference determinant of CCSD(T), ScCl2⁻ is a mixture of spins (⟨S²⟩ is 0.34, against 0.00 for a pure singlet), which makes CCSD(T) less sure.", "ωB97M-V": 2.25, "PBE0-D3(BJ)": 2.38, "r²SCAN-D4": 2.38, "B2GP-PLYP-D3(BJ)": 2.49, "CCSD(T)": 2.56}, {"member": "e⁻ + YCl2(NMe2) → YCl2⁻ + NMe2", "ωB97M-V": 2.22, "PBE0-D3(BJ)": 2.31, "r²SCAN-D4": 2.42, "B2GP-PLYP-D3(BJ)": 2.27, "CCSD(T)": 2.24}, {"member": "e⁻ + LaCl2(NMe2) → LaCl2⁻ + NMe2", "ωB97M-V": 2.5, "PBE0-D3(BJ)": 2.48, "r²SCAN-D4": 2.29, "B2GP-PLYP-D3(BJ)": 2.46, "CCSD(T)": 2.35}, {"member": "e⁻ + ZrCl2(NMe2) → ZrCl2⁻ + NMe2", "ωB97M-V": 2.54, "PBE0-D3(BJ)": 2.75, "r²SCAN-D4": 2.64, "B2GP-PLYP-D3(BJ)": 2.76, "CCSD(T)": 2.68}, {"member": "e⁻ + HfCl2(NMe2) → HfCl2⁻ + NMe2", "ωB97M-V": 2.68, "PBE0-D3(BJ)": 2.82, "r²SCAN-D4": 2.92, "B2GP-PLYP-D3(BJ)": 2.86, "CCSD(T)": 2.76}, {"member": "e⁻ + TaCl2(NMe2) → TaCl2⁻ + NMe2", "note": "The methods disagree on the spin of TaCl2(NMe2): the triplet is lower in PBE0-D3(BJ), by up to 0.02 eV. The relaxed TaCl2(NMe2) is taken as the singlet in every method. The methods disagree on the spin of TaCl2⁻: the singlet is lower in r²SCAN-D4, by up to 0.10 eV. The relaxed TaCl2⁻ is taken as the triplet in every method. Its own record has more doubts.", "ωB97M-V": 2.4, "PBE0-D3(BJ)": 2.54, "r²SCAN-D4": 2.71, "B2GP-PLYP-D3(BJ)": 2.61, "CCSD(T)": 2.48}, {"member": "e⁻ + MoCl2(NMe2) → MoCl2⁻ + NMe2", "ωB97M-V": 0.96, "PBE0-D3(BJ)": 0.94, "r²SCAN-D4": 0.95, "B2GP-PLYP-D3(BJ)": 1.19, "CCSD(T)": 1.07}, {"member": "e⁻ + BCl2(NMe2) → BCl2⁻ + NMe2", "ωB97M-V": 4.0, "PBE0-D3(BJ)": 4.02, "r²SCAN-D4": 3.87, "B2GP-PLYP-D3(BJ)": 4.12, "CCSD(T)": 3.97}, {"member": "e⁻ + AlCl2(NMe2) → AlCl2⁻ + NMe2", "ωB97M-V": 1.62, "PBE0-D3(BJ)": 1.55, "r²SCAN-D4": 1.6, "B2GP-PLYP-D3(BJ)": 1.77, "CCSD(T)": 1.73}, {"member": "e⁻ + GaCl2(NMe2) → GaCl2⁻ + NMe2", "ωB97M-V": 0.02, "PBE0-D3(BJ)": 0.02, "r²SCAN-D4": -0.05, "B2GP-PLYP-D3(BJ)": 0.21, "CCSD(T)": 0.24}, {"member": "e⁻ + InCl2(NMe2) → InCl2⁻ + NMe2", "ωB97M-V": -0.94, "PBE0-D3(BJ)": -1.01, "r²SCAN-D4": -1.12, "B2GP-PLYP-D3(BJ)": -0.94, "CCSD(T)": -0.87}, {"member": "e⁻ + SiCl2(NMe2) → SiCl2⁻ + NMe2", "ωB97M-V": 1.03, "PBE0-D3(BJ)": 1.02, "r²SCAN-D4": 0.99, "B2GP-PLYP-D3(BJ)": 1.17, "CCSD(T)": 1.12}, {"member": "e⁻ + GeCl2(NMe2) → GeCl2⁻ + NMe2", "ωB97M-V": -0.27, "PBE0-D3(BJ)": -0.23, "r²SCAN-D4": -0.26, "B2GP-PLYP-D3(BJ)": -0.11, "CCSD(T)": -0.14}, {"member": "e⁻ + SnCl2(NMe2) → SnCl2⁻ + NMe2", "ωB97M-V": -0.57, "PBE0-D3(BJ)": -0.56, "r²SCAN-D4": -0.56, "B2GP-PLYP-D3(BJ)": -0.5, "CCSD(T)": -0.53}, {"member": "e⁻ + SbCl2(NMe2) → SbCl2⁻ + NMe2", "note": "The methods disagree on the spin of SbCl2⁻: the triplet is lower in PBE0-D3(BJ) and r²SCAN-D4, by up to 0.10 eV. The relaxed SbCl2⁻ is taken as the singlet in every method.", "ωB97M-V": 0.48, "PBE0-D3(BJ)": 0.5, "r²SCAN-D4": 0.44, "B2GP-PLYP-D3(BJ)": 0.62, "CCSD(T)": 0.59}], "agreement": {"margin": 0.05, "all methods": {"on_each_member's_sign": {"agree": 14, "disagree": 0, "too_close_to_tell": 1}, "on_each_pair's_order": {"agree": 97, "disagree": 5, "too_close_to_tell": 3}}, "PBE0-D3(BJ) against ωB97M-V": {"on_each_member's_sign": {"agree": 14, "disagree": 0, "too_close_to_tell": 1}, "on_each_pair's_order": {"agree": 102, "disagree": 1, "too_close_to_tell": 2}, "mean_difference": 0.0407, "mean_absolute_difference_as_percent_of_the_mean_size": 4.0, "mean_absolute_difference_in_changes_between_members_as_percent_of_their_mean_size": 5.7}, "r²SCAN-D4 against ωB97M-V": {"on_each_member's_sign": {"agree": 14, "disagree": 0, "too_close_to_tell": 1}, "on_each_pair's_order": {"agree": 98, "disagree": 4, "too_close_to_tell": 3}, "mean_difference": 0.02, "mean_absolute_difference_as_percent_of_the_mean_size": 6.9, "mean_absolute_difference_in_changes_between_members_as_percent_of_their_mean_size": 10.5}, "B2GP-PLYP-D3(BJ) against ωB97M-V": {"on_each_member's_sign": {"agree": 14, "disagree": 0, "too_close_to_tell": 1}, "on_each_pair's_order": {"agree": 100, "disagree": 1, "too_close_to_tell": 4}, "mean_difference": 0.137, "mean_absolute_difference_as_percent_of_the_mean_size": 8.7, "mean_absolute_difference_in_changes_between_members_as_percent_of_their_mean_size": 5.8}, "CCSD(T) against ωB97M-V": {"on_each_member's_sign": {"agree": 14, "disagree": 0, "too_close_to_tell": 1}, "on_each_pair's_order": {"agree": 99, "disagree": 3, "too_close_to_tell": 3}, "mean_difference": 0.0887, "mean_absolute_difference_as_percent_of_the_mean_size": 6.9, "mean_absolute_difference_in_changes_between_members_as_percent_of_their_mean_size": 6.7}}}]}